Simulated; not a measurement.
{"formula": "Li2AgUCl8", "space_group": "P-1", "property": "relaxed structure and formation energy", "method": {"name": "r²SCAN+U (U = 1 eV on uranium)", "program": "dft", "known_error": "On oxides and halides of Ce and uranium in our tests, it missed measured formation enthalpies by 0.04 eV per atom on average."}, "notes": ["The values with spin–orbit coupling rest on a further run, with no atom moved and the spins started along c. All the others leave it out.", "The hull is built from a list of measured and predicted phases of these elements, in the same method. Most of those were relaxed by a learned potential and then loosely by DFT, which in a few left the potential's cell as it was.", "The energies of the metals with a U, and of O₂, F₂ and Cl₂, each have a shift that is fitted to measured formation enthalpies.", "A label such as Cl1 counts that element's sites, in the structure's order.", "The formation energy is relative to bcc Li, fcc Ag, uranium's fitted energy and Cl₂'s fitted energy.", "Our list of phases has no other structure of this formula, so none was compared.", "The moments on uranium are the spins alone, without the orbital moment, which opposes the spin and is usually as large or larger. The real moments on uranium, and their order, may be quite different, or they may vanish.", "Uranium has no stable isotope, so this crystal is radioactive.", "The formation energy isn't corrected for spin–orbit coupling.", "In our tests on UO₂, CeO₂ and CeF₃, the gap in r²SCAN+U was about 1 to 3 eV too narrow (against the measured gaps in Chen and Kaltsoyannis, J. Phys. Chem. C 126, 11426, 2022; Lukens et al., Chemical Science, 2023; and Itoh et al., Journal of Luminescence, 2009).", "With spin–orbit coupling a gap in r²SCAN+U is usually too narrow, so it needn't be nearer the real one than the gap without.", "r²SCAN+U can choose the wrong magnetic order, or give one to a crystal that really has none."], "caution": "Some of these results are doubtful; see the notes after them.", "structure": {"cell": {"a": 6.388, "b": 6.735, "c": 8.694, "alpha": 70.02, "beta": 86.6, "gamma": 71.88}, "sites": [["Li", "2i", 0.4396, 0.3639, 0.1661], ["Ag", "1a", 0, 0, 0], ["U", "1b", 0, 0, 0.5], ["Cl", "2i", 0.0868, 0.223, 0.6515], ["Cl", "2i", 0.1043, 0.248, 0.2272], ["Cl", "2i", 0.3762, 0.7458, 0.045], ["Cl", "2i", 0.3957, 0.7432, 0.5584]], "relaxed_in": "r²SCAN+U (U = 1 eV on uranium)", "before_relaxation": {"source": "a calculated one from the Alexandria database", "space_group": "P-1", "cell": {"a": 6.458, "b": 6.667, "c": 8.904, "alpha": 73.65, "beta": 88.94, "gamma": 75.16}, "sites": [["Li", "2i", 0.4578, 0.3644, 0.1678], ["Ag", "1a", 0, 0, 0], ["U", "1b", 0, 0, 0.5], ["Cl", "2i", 0.1154, 0.2162, 0.6548], ["Cl", "2i", 0.1502, 0.2058, 0.2509], ["Cl", "2i", 0.3524, 0.7396, 0.0382], ["Cl", "2i", 0.3602, 0.7178, 0.5742]]}}, "values": {"formation_energy_eV_per_atom": -1.687, "energy_above_hull_meV_per_atom": 45, "band_gap_eV": 0.96, "gap_is_direct": false, "least_direct_gap_eV": 1.02, "density_g_per_cm3": 3.2, "volume_Å3_per_atom": 27.8, "magnetic_order": "ferromagnetic", "kind_of_order_is_decided_in_this_method": false, "net_moment_μB_per_formula_unit": 1.0, "band_gap_with_spin_orbit_eV": 0.81, "dimensions_of_bonding": 3, "is_polar": false, "nearest_neighbours_Å": {"Li–Cl": 2.33, "Ag–Cl": 2.44, "U–Cl": 2.5}, "neighbours": {"Li": "4 Cl (2 at 2.33, 1 at 2.45 and 1 at 2.47 Å) [LiCl₄ tetrahedron, angles 98 to 124°]", "Ag": "6 Cl (2 at 2.44, 2 at 2.99 and 2 at 3.20 Å, the nearest two 180° apart)", "U": "6 Cl (2 at 2.50, 2 at 2.54 and 2 at 2.58 Å) [UCl₆ octahedron]", "Cl1": "1 U at 2.50 Å and 1 Ag at 2.99 Å", "Cl2": "1 Li at 2.47 Å, 1 U at 2.58 Å and 1 Ag at 3.20 Å", "Cl3": "2 Li at 2.33 Å and 1 Ag at 2.44 Å", "Cl4": "1 Li at 2.45 Å and 1 U at 2.54 Å"}, "shortest_distances_of_other_pairs_Å": {"Li–Li": 3.05}, "lowest_mixture_of_other_formulas": [{"formula": "AgUCl6", "space_group": "R-3", "share_of_atoms": 0.667, "formation_energy_eV_per_atom": -1.568, "structure_is_from": "our own calculations"}, {"formula": "LiCl", "space_group": "Fm-3m", "share_of_atoms": 0.333, "formation_energy_eV_per_atom": -2.059, "structure_is_from": "the Materials Project"}], "energy_above_that_mixture_meV_per_atom": 45}, "notes_on_the_results": {"notes": ["DFT reaches this structure both by itself and after a learned potential has taken the relaxation's first steps. No distortion of lower symmetry was looked for, except any that an order of spins or orbitals brings, so the crystal may be unstable against one.", "The lowest orders that were compared lie within 1 meV per magnetic atom of each other, so in this method the crystal would order only below about 10 K, if at all, unless other pairs of spins couple more strongly.", "Through its 4 Cl, Li shares an edge with 1 Li, and corners with 3 Ag and 2 U. Through its 6 Cl, Ag shares edges with 2 U, and corners with 6 Li. Through its 6 Cl, U shares edges with 2 Ag, and corners with 4 Li.", "The magnetic order is undecided, since the lowest states are too close to rank with confidence.", "Occupations of the f shells' natural orbitals, out of 1 for each spin, with U = 1 eV on uranium: U, majority 1.00, 0.28, 0.24, 0.23, 0.09, 0.08, 0.07 and minority 0.17, 0.16, 0.15, 0.08, 0.07, 0.06, 0.00. These 5f orbitals are found without spin–orbit coupling, which would mix them, so the real states are combinations of them.", "The electrons with a U may settle in several states, and this is the lowest that a search found in this cell.", "The band gap runs from the top of the valence bands at the zone-boundary point k = (0, 0.5, 0.5) in the minority spin to the bottom of the conduction bands at the zone-boundary point k = (0.5, 0.5, 0) in the other. The least direct gap within one spin lies at the zone-boundary point k = (0, 0, 0.5). Here k is in the reciprocal axes of the conventional cell."]}, "run_times": {"relaxation_and_ground_state": ["The learned potential PET-OMat, first guess at the structure, which DFT may not use (12 atoms): 13 s on 4 vCPUs (AMD EPYC).", "r²SCAN+U single point, 17 runs (spin-polarised): from 15 s (12 atoms, 36 k-points) to 2.7 min (24 atoms, 72 k-points) on 16 vCPUs, summing to 15 min.", "r²SCAN+U single point, 5 runs (12 atoms): from 37 s (18 k-points, spin-polarised, light settings) to 2.0 min (32 k-points, spin-polarised) on 4 vCPUs (Intel Xeon), summing to 5.9 min.", "r²SCAN+U search for the lowest filling of the orbitals, 3 runs (12 atoms, spin-polarised, light settings): from 37 s (12 k-points) to 2.7 min (8 k-points) on 4 vCPUs (Intel Xeon), summing to 5.7 min.", "r²SCAN+U relaxation, 4 runs (12 atoms, spin-polarised): from 62 s (36 k-points, 2 steps) to 5.7 min (36 k-points, 14 steps) on 16 vCPUs (Intel Xeon), summing to 9.0 min.", "r²SCAN+U single point with band energies, 3 runs (12 atoms, spin-polarised): from 32 s (48 k-points, bands at 18 k-points) to 2.1 min (144 k-points, bands at 241 k-points) on 16 vCPUs (Intel Xeon), summing to 4.3 min.", "r²SCAN+U+SOC single point with band energies, 2 runs (12 atoms, 48 k-points): 2.1 min (bands at 18 k-points) and 15 min (with a search for the band edges over many further k-points) on 16 vCPUs (Intel Xeon).", "Together these used 13 vCPU-hours."]}}